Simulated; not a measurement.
{"formula": "TiTa5Nb4", "space_group": "C2/m", "property": "orbital make-up of the electronic states", "method": {"name": "r²SCAN, with Löwdin's projections of the states", "program": "our DFT code", "known_error": "In our tests on 61 crystals, our DFT code and VASP agreed within 0.05 eV on a centre and 1 point on a share nine times in ten, but another choice of orbitals often changes a share by 10 to 60% of itself, and typically moves a centre by 0.1 eV, or by 0.3 for an early metal's d and 0.7 for a metal's p."}, "notes": ["Our DFT code projects the states on free atoms' orbitals, made orthogonal by Löwdin's method, and our own script averages over energy, so counts and shares are approximate.", "A shell's centre is the mean energy of the middle 80% of its filled states, over all its element's atoms, and its marks are the means around their 10% and 90% points. Its count includes its share of the bonds, so a formally empty shell has one too.", "Energies are from the Fermi level, and states are counted down to −17 eV. A shell may have gaps between its marks, so its centre is a mean and needn't be a level. Weight in a distant band can pull a mark far out, and the centre too.", "Densities of states are of both spins, and are converged to about 5%, except beside narrow peaks and in dips. Those at the Fermi level are averaged over about 0.1 eV, so beside a steep edge they take in its tail.", "The rest of the states lies in shells that aren't named, such as most elements' outer s, or in no orbital, as between the atoms. Most metals' empty p shells aren't projected on, so their neighbours' counts and shares take in part of that weight.", "These states are calculated without spin–orbit coupling, which would split Ta 5d."], "values": {"filled_shells": {"Ti 3d": {"electrons_per_atom": 2.8, "centre_eV": -1.27, "lower_mark_eV": -3.1, "upper_mark_eV": -0.2}, "Ta 5d": {"electrons_per_atom": 4.0, "centre_eV": -1.67, "lower_mark_eV": -3.4, "upper_mark_eV": -0.3}, "Nb 4d": {"electrons_per_atom": 4.3, "centre_eV": -1.66, "lower_mark_eV": -3.5, "upper_mark_eV": -0.3}}, "states_at_the_fermi_level_per_eV_per_atom": 1.42, "mean_states_per_eV_per_atom_in_ranges_from_the_fermi_level": {"−1.5 to 0 eV": 1.57, "−0.3 to 0 eV": 1.61, "0 to 0.3 eV": 1.22, "0 to 1.5 eV": 0.68}, "shares_at_the_fermi_level_percent": {"Ta 5d": 40, "Nb 4d": 33, "Ti 3d": 13, "the rest": 15}, "states_at_the_fermi_level_per_eV_per_atom_of_its_element": {"Ti 3d": 1.79, "Ta 5d": 1.13, "Nb 4d": 1.16}}, "structure": {"cell": {"a": 13.646, "b": 4.652, "c": 5.712, "beta": 98.44}, "sites": [["Ti", "2a", 0, 0, 0], ["Ta", "2c", 0, 0, 0.5], ["Ta", "4i", 0.1995, 0, 0.8993], ["Ta", "4i", 0.4021, 0, 0.2913], ["Nb", "4i", 0.1995, 0, 0.3964], ["Nb", "4i", 0.3996, 0, 0.7954]], "relaxed_in": "r²SCAN", "starting_structure": "a calculated one from the Alexandria database"}, "ground_state": {"method": "r²SCAN", "program": "our DFT code", "energy_above_hull_meV_per_atom": 25, "magnetic_order": "none"}, "notes_on_the_results": {"notes": ["Within 1.5 eV of the Fermi level the density of states, per eV and atom and averaged over about 0.1 eV, is highest (2.04) at −1.40 eV. It stays above half of that from −1.63 to +0.33 eV, which reaches beyond those 1.5 eV. Within 1.5 eV of the Fermi level it is lowest (0.34) at +1.35 eV."]}, "run_times": {"this_property": ["Our DFT code, r²SCAN single point with density of states (10 atoms, 448 k-points, 2,700-point k-mesh for the density of states): 62 s on 16 vCPUs (AMD EPYC)."]}}